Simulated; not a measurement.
{"formula": "Ti5Pt", "space_group": "Cmmm", "property": "orbital make-up of the electronic states", "method": {"name": "r²SCAN, with Löwdin's projections of the states", "program": "our DFT code", "known_error": "In our tests on 61 crystals, our DFT code and VASP agreed within 0.05 eV on a centre and 1 point on a share nine times in ten, but another choice of orbitals often changes a share by 10 to 60% of itself, and typically moves a centre by 0.1 eV, or by 0.3 for an early metal's d and 0.7 for a metal's p."}, "notes": ["Our DFT code projects the states on free atoms' orbitals, made orthogonal by Löwdin's method, and our own script averages over energy, so counts and shares are approximate.", "A shell's centre is the mean energy of the middle 80% of its filled states, over all its element's atoms, and its marks are the means around their 10% and 90% points. Its count includes its share of the bonds, so a formally empty shell has one too.", "Energies are from the Fermi level, and states are counted down to −12 eV, or −17 for Ti 3d. A shell may have gaps between its marks, so its centre is a mean and needn't be a level. Weight in a distant band can pull a mark far out, and the centre too.", "Densities of states are of both spins, and are converged to about 5%, except beside narrow peaks and in dips. Those at the Fermi level are averaged over about 0.1 eV, so beside a steep edge they take in its tail.", "The rest of the states lies in shells that aren't named, such as most elements' outer s, or in no orbital, as between the atoms. Most metals' empty p shells aren't projected on, so their neighbours' counts and shares take in part of that weight.", "These states are calculated without spin–orbit coupling, which would split Pt 5d."], "caution": "The crystal's structure or ground state is in some doubt; see the notes after the results.", "values": {"filled_shells": {"Ti 3d": {"electrons_per_atom": 2.9, "centre_eV": -1.27, "lower_mark_eV": -3.6, "upper_mark_eV": -0.3}, "Pt 5d": {"electrons_per_atom": 8.9, "centre_eV": -4.31, "lower_mark_eV": -5.0, "upper_mark_eV": -2.8}}, "states_at_the_fermi_level_per_eV_per_atom": 0.73, "mean_states_per_eV_per_atom_in_ranges_from_the_fermi_level": {"−1.5 to 0 eV": 1.24, "−0.3 to 0 eV": 1.0, "0 to 0.3 eV": 0.79, "0 to 1.5 eV": 1.18}, "shares_at_the_fermi_level_percent": {"Ti 3d": 77, "Pt 5d": 3, "the rest": 20}, "states_at_the_fermi_level_per_eV_per_atom_of_its_element": {"Ti 3d": 0.67, "Pt 5d": 0.14}}, "structure": {"cell": {"a": 4.392, "b": 13.716, "c": 3.299}, "sites": [["Ti", "2a", 0, 0, 0], ["Ti", "4i", 0, 0.34, 0], ["Ti", "4j", 0, 0.1725, 0.5], ["Pt", "2c", 0.5, 0, 0.5]], "relaxed_in": "r²SCAN", "starting_structure": "a calculated one from the Alexandria database"}, "ground_state": {"method": "r²SCAN", "program": "our DFT code", "energy_above_hull_meV_per_atom": 80, "magnetic_order": "antiferromagnetic"}, "notes_on_the_results": {"notes": ["Within 1.5 eV of the Fermi level the density of states, per eV and atom and averaged over about 0.1 eV, is highest (2.00) at +0.85 eV. It stays above half of that from +0.28 to +1.08 eV. Within 1.5 eV of the Fermi level it is lowest (0.67) at +0.05 eV.", "The remaining notes are on the crystal's structure and ground state.", "Only some starts reach its moments, and DFT often gives such a metal moments that the real one lacks, so this one's may not be real."]}, "run_times": {"this_property": ["Our DFT code, r²SCAN single point with density of states (12 atoms, 486 k-points, 2,560-point k-mesh for the density of states, spin-polarised): 88 s on 16 vCPUs (AMD EPYC)."]}}